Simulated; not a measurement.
{"formula": "NaSrPuCl6", "space_group": "P-31c", "property": "magnetic ground state among collinear orders", "method": {"name": "r²SCAN+rVV10", "program": "dft", "known_error": "On compounds of Ce, Yb and the actinides in our tests, it told rightly whether a magnet has a net moment or is an antiferromagnet in 29 of 41, and gave moments to 30 of 43 that have no magnetic order."}, "notes": ["The moments are spins alone, and a site's is that within a sphere whose radius is about 0.4 of its atom's shortest bond.", "The values with spin–orbit coupling rest on a further run, with no atom moved and the spins started along c. All the others leave it out. A small change in an actinide's spin doesn't show that the coupling matters little.", "A partly filled 5f shell has several states in r²SCAN, and a calculation can end in one that is up to 0.1 eV per atom above the lowest, with another gap and another ranking of the magnetic orders.", "The moments on plutonium are the spins alone, without the orbital moment, which opposes the spin and is usually as large or larger. The real moments on plutonium, and their order, may be quite different, or they may vanish. With five 5f electrons plutonium's real moment is about 1 μB at most, and with six it is zero, so a larger spin here doesn't mean a larger real moment.", "r²SCAN puts the filled 5f levels of plutonium too high and the empty ones too low, so the real gap may be much wider than r²SCAN's, as it was by 1.5 to 2 eV in our tests of three dioxides.", "With spin–orbit coupling a gap in r²SCAN+rVV10 is usually too narrow, so it needn't be nearer the real one than the gap without."], "caution": "Some of these results are doubtful; see the notes after them.", "structure": {"cell": {"a": 6.99, "c": 12.406}, "sites": [["Na", "2c", "1/3", "2/3", 0.25], ["Sr", "2b", 0, 0, 0], ["Pu", "2d", "2/3", "1/3", 0.25], ["Cl", "12i", 0.0035, 0.348, 0.6282]], "relaxed_in": "r²SCAN+rVV10", "starting_structure": "a calculated one from the Alexandria database"}, "values": {"magnetic_order": "ferromagnetic", "kind_of_order_is_decided_in_this_method": false, "net_moment_μB_per_formula_unit": 5.0, "magnetisation_T": 0.22, "site_moments_μB": {"Pu": 4.71}, "with_spin_orbit": {"sizes_of_spin_moments_μB": {"Pu": 4.55}, "net_spin_moment_μB_per_formula_unit": 4.86}, "without_it_on_the_same_k_points": {"sizes_of_spin_moments_μB": {"Pu": 4.71}, "net_spin_moment_μB_per_formula_unit": 5.0}, "list_of_orders_from_another_structure_or_filling": [{"order": "parallel spins", "energy_meV_per_magnetic_atom": 0}, {"order": "spins opposed in none of the Pu–Pu pairs at 6.97 Å and all at 7.40 Å", "energy_meV_per_magnetic_atom": 0.0}, {"order": "spins opposed in all of the Pu–Pu pairs at 6.97 Å and 1/3 at 7.40 Å", "energy_meV_per_magnetic_atom": 0.0}, {"order": "spins opposed in all of the Pu–Pu pairs at 6.97 Å and 2/3 at 7.40 Å", "energy_meV_per_magnetic_atom": 0.1}]}, "ground_state": {"method": "r²SCAN+rVV10", "program": "dft", "energy_above_hull_meV_per_atom": 56}, "notes_on_the_results": {"notes": ["By their coarse meshes of k-points, the list's energies can be several meV off.", "The runs in the list of orders had another structure, spin state or filling of the orbitals than the ground state, so their energies don't measure the coupling of its spins.", "The lowest orders that were compared lie within 1 meV per magnetic atom of each other, so in this method the crystal would order only below about 10 K, if at all, unless other pairs of spins couple more strongly.", "The magnetic order is undecided, since the lowest states are too close to rank with confidence. One of them has opposed spins and no net moment, and the values are for another.", "This is the lowest state found from 14 collinear starts. The list's distances and energies, per Pu, are from rougher runs with fewer k-points, on one structure close to the final one. With the two compared states relaxed and with the full k-points, the best other state (spins opposed in half of the pairs at 6.97 Å and 2/3 at 7.40 Å) lies within 0.1 meV per Pu of it. The list leaves out further states, from +0.1 up.", "Parallel spins gain 295 meV per Pu on leaving the crystal's symmetry, under which the electrons share a degenerate level's orbitals equally. That comes from filling some of those orbitals rather than others, together with the distortion, and mostly from the filling if the atoms hardly move.", "Spin–orbit coupling, which the search of orders leaves out, splits an f shell's levels by itself, so the real crystal may gain nothing by distorting.", "A distortion to a lower symmetry strains the crystal by up to 0.6%, which is averaged out in the structure that is given. Before that averaging, Pu has 6 Cl (4 at 2.72 and 2 at 2.74 Å)."]}}